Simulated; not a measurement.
{"formula": "Cs2I3O8(IO3)", "space_group": "P6_3", "property": "electronic permittivity and Born charges", "method": {"name": "HSE06 perturbation theory, with the ions held, on the structure from r²SCAN", "program": "dft", "known_error": "In our tests of HSE06 on 19 crystals without moments, the electronic permittivity was typically 2% from the measured one, and at worst 35% too low."}, "notes": ["The indices and the reflectance, at normal incidence, hold well below the gap and above the vibrations, and the polarisability is by Clausius and Mossotti's relation. A single permittivity is a mean over directions, and the single index and the reflectance follow from the mean electronic permittivity. The principal indices are listed lowest first, and the birefringence is their spread.", "Tensors have x along a and y in the plane of a and b, and a Born tensor is that of the atom at its site's listed position, with a row for each direction of the field. An element's sites are numbered in the structure's order.", "The values leave out spin–orbit coupling.", "The remaining notes are on the crystal's structure and ground state.", "The gap in r²SCAN is typically 20 to 30% too narrow, by our tests."], "caution": "Some of these results are doubtful; see the notes after them.", "structure": {"cell": {"a": 7.311, "c": 13.874}, "sites": [["Cs", "2b", "1/3", "2/3", 0], ["Cs", "2b", "1/3", "2/3", 0.3722], ["I", "2a", 0, 0, 0.4262], ["I", "6c", 0.1407, 0.807, 0.6761], ["O", "2a", 0, 0, 0.1682], ["O", "2b", "1/3", "2/3", 0.6957], ["O", "6c", 0.0535, 0.6672, 0.1837], ["O", "6c", 0.0931, 0.8404, 0.8662], ["O", "6c", 0.1147, 0.7616, 0.5486]], "relaxed_in": "r²SCAN", "starting_structure": "a calculated one from the Materials Project"}, "values": {"electronic_permittivity": 3.43, "refractive_index": 1.85, "principal_refractive_indices": [1.773, 1.892, 1.892], "birefringence": 0.119, "reflectance_below_the_gap": 0.089, "electronic_polarisability_Å3_per_formula_unit": 34.3, "electronic_permittivity_tensor": [[3.58, 0, 0], [0, 3.58, 0], [0, 0, 3.14]], "born_charges_e": [{"site": "Cs1", "mean": 1.41, "tensor": [[1.5, 0, 0], [0, 1.5, 0], [0, 0, 1.23]]}, {"site": "Cs2", "mean": 1.44, "tensor": [[1.35, 0, 0], [0, 1.35, 0], [0, 0, 1.62]]}, {"site": "I1", "mean": 3.26, "tensor": [[3.3, -0.11, 0], [0.11, 3.3, 0], [0, 0, 3.17]]}, {"site": "I2", "mean": 4.61, "tensor": [[6.59, -2.32, 0.26], [-2.5, 3.76, 0.35], [-0.03, 0.5, 3.48]]}, {"site": "O1", "mean": -2.92, "tensor": [[-3.93, 0.63, 0], [-0.63, -3.93, 0], [0, 0, -0.91]]}, {"site": "O2", "mean": -3.13, "tensor": [[-4.35, -0.73, 0], [0.73, -4.35, 0], [0, 0, -0.68]]}, {"site": "O3", "mean": -1.6, "tensor": [[-1.87, 0.04, 0.01], [0.07, -2.09, 0], [-0.41, -0.02, -0.83]]}, {"site": "O4", "mean": -1.57, "tensor": [[-1.55, 0.59, 0.73], [0.56, -1.28, -0.55], [0.32, -0.22, -1.87]]}, {"site": "O5", "mean": -1.47, "tensor": [[-1.15, 0.21, -0.39], [0.25, -0.99, -0.32], [-0.21, 0.14, -2.26]]}]}, "ground_state": {"method": "r²SCAN", "program": "dft", "energy_above_hull_meV_per_atom": 0, "magnetic_order": "none"}, "notes_on_the_results": {"notes": ["The structure's stability wasn't tested in HSE06. In r²SCAN a vibration at Γ is imaginary, at 59i cm⁻¹."]}, "run_times": {"this_property": ["HSE06 single point (34 atoms, 2×2×2 k-mesh): 16 s on 16 vCPUs (AMD EPYC).", "HSE06 DFPT permittivity and Born charges with their ground state (34 atoms, 2×2×2 k-mesh, further k-points of its own for the field's response): 47 s on 32 vCPUs (AMD EPYC).", "Together these used 29 vCPU-minutes."]}}